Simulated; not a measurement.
{"title": "SiCl₂(g) + H* → SiHCl₂*, at a surface Si atom at a step's edge on H-covered 4H-SiC(000-1) with bilayer steps", "sort": "insertion in a surface bond", "process": "epitaxy on 4H-SiC from the vapour, or its doping, pretreatment or contamination", "equation": "SiCl₂(g) + H* → SiHCl₂*", "surface": "H-covered 4H-SiC(000-1) with bilayer steps: the face that ends in C, with a strip of the top bilayer, four zigzag chains wide, that runs along ⟨11-20⟩ and repeats every eight. The slab is two atomic layers thinner between the strips. The site is at the edge that ends in atoms with one dangling bond each. At the other edge, a top atom of Si is bonded to the lower terrace, and one of C bears two H. The terraces are far narrower than an off-axis wafer's, and only one of the polytype's two sorts of bilayer is on top. Each dangling bond bears H. The site is a surface Si atom at a step's edge. In the equation, * marks a group on the surface.", "molecules": ["dichlorosilylene"], "series": [{"series": "insertion in a surface bond, as the face changes (reaction: SiCl₂(g) + H* → SiHCl₂*; crystal: 4H-SiC; cover of the other sites: H)", "what_changes": "the face", "here": "(000-1) with bilayer steps, at a surface Si atom at a step's edge"}, {"series": "insertion in a surface bond, as the reaction changes (crystal: 4H-SiC; face: (000-1) with bilayer steps; cover of the other sites: H; at a surface Si atom at a step's edge)", "what_changes": "the reaction", "here": "SiCl₂(g) + H* → SiHCl₂*"}], "method": {"slab": "The slab has 6 atomic layers, and was built at the bulk's r²SCAN+rVV10 lattice constants. Its lowest two layers are held, as is the underside's ending of H. The top's reconstruction and cover were chosen, and weren't tested against others. For this record DFT relaxed all but the 96 held atoms of the slab's 232 (Si₈₀C₈₀H₇₂), in a periodic cell of 12.30 by 21.30 Å at 90° (2.62 nm²) that is 22.5 Å high.", "dft": "Plane-wave PAW DFT in our DFT code, with a cutoff of 510 eV (around which the plane waves fade out), the single k-point (0.25, 0.25), Gaussian smearing of 0.02 eV and a dipole correction. Each gas is one molecule in a box, at the same cutoff. Structures were converged on r²SCAN+rVV10's own forces, to 0.03 eV/Å unless a doubt says otherwise, by our optimiser, in which a learned potential only chooses the next point. Each energy is then a single point with a search for lower electronic states, magnetic ones included. The values in HSE06-D3(BJ), rev-vdW-DF2, RPBE and ωB97M-V are such single points on r²SCAN+rVV10's structures, and not those methods' own minima or saddles. RPBE has no dispersion term, so can put a state that dispersion binds, as it does a large adsorbed molecule, far too high.", "search": "Paths were searched with the potential PET-MAD (PET-MAD-S 1.6, learned from r²SCAN without spin), with D3(BJ) added. From 1 choice of reacting atoms it relaxed 104 poses with the bonds half made, tried to climb from 10 of them to saddles, and drove the bonds from 10 other starts, and found 18 paths, repeats included. One of the lowest paths was then tried in DFT. Each saddle has a negative curvature in DFT, and was followed down on both sides. A lower path, or another reaction altogether, may exist. Any barrier between the gas and the path's start wasn't searched for in DFT.", "clusters": "A value “on a cluster” is the slab's in ωB97M-V, plus the named method's less ωB97M-V's on C3H10Cl2Si2, which is cut from each structure around the reacting atoms, with H on its 7 cut bonds. A gas is its own cluster. Those runs are our DFT code's, all-electron and scalar-relativistic, with the functionals in x2c-TZVPPall with added diffuse functions, and with no counterpoise correction. CCSD(T) is on restricted Hartree–Fock orbitals, with a frozen core and frozen natural orbitals, in x2c-TZVPPall, and MP2 adds the step to x2c-QZVPPall with diffuse functions, without extrapolating. Whatever the cluster leaves out, such as most of a molecule's binding by dispersion, stays the hybrid's. As a test of the cut, the change from r²SCAN+rVV10 to ωB97M-V in the barrier differs by 0.01 eV between cluster and slab, or 1% of that value.", "zero_point_terms": "They are harmonic, from the vibrations of 10 atoms at and around the reacting bonds, with all the others held. Each is for r²SCAN+rVV10's own states, and needn't suit a method whose value is between others.", "warnings": "The optimiser's points go through the program's interface for dynamics, which can warn of a trajectory's energy whenever the search jumps to an unrelated structure. A real change of electronic state at a given structure shows against its single point, and is then listed as a doubt."}, "known_errors": ["This sort of step hasn't been checked against measurements. Where 17 of our saddles' energies from the gas were set against experiments, mostly for small molecules on silicon and metals, r²SCAN+rVV10 was off by 0.38 eV on average (70% of their mean size), and too low in 16. On the same structures the error was 0.30 eV (55%) in rev-vdW-DF2, 0.28 eV (51%) in RPBE.", "In 94 random steps of this kind, a second search with two to four times the tries found a path more than 0.1 eV lower, or one with no barrier, in 6, where barriers averaged 1.0 eV. Six slower ones hadn't ended, and neither search can find a mechanism that wasn't among its routes.", "On our structures, mostly of non-metals, VASP's single points repeated 133 of r²SCAN+rVV10's barriers to 0.008 eV on average (1% of their mean size), and 159 reaction energies to 0.012 eV (1%). A finer k-mesh moved such values by under 0.01 eV on average (under 1%), and by 0.17 eV at most.", "Energies are electronic ones, extrapolated to no smearing, with no zero-point, thermal or entropy terms and no spin–orbit coupling. They hold for this slab and coverage, and the slab's size wasn't varied for this case."], "reacting_bonds": {"site_and_mechanism": "the Si atom enters the Si–H bond", "bonds_to_form": ["Si233–Si19", "Si233–H231"], "bonds_to_break": ["Si19–H231"]}, "outcome": "One saddle was found on the path.", "values": [{"quantity": "barrier", "definition": "The energy of the saddle less that of the adsorbed complex. The path itself starts 0.09 eV above the latter, and no barrier between those two was calculated.", "eV": {"r²SCAN+rVV10": 0.91, "CCSD(T) on a cluster": 1.01, "HSE06-D3(BJ)": 0.95, "rev-vdW-DF2": 1.01, "RPBE": 1.07, "ωB97M-V": 1.07}, "agreement": "The slab's 4 methods with dispersion span 0.16 eV, or 18% of r²SCAN+rVV10's value.", "zero_point_term_to_add_eV": {"r²SCAN+rVV10": -0.01}}, {"quantity": "saddle's energy from the gas", "definition": "The energy of the saddle less that of the reactants apart. It's negative where the saddle lies below the gas's level.", "eV": {"r²SCAN+rVV10": 0.15, "CCSD(T) on a cluster": 0.4, "HSE06-D3(BJ)": 0.0, "rev-vdW-DF2": 0.31, "RPBE": 1.0, "ωB97M-V": 0.42}, "agreement": "The slab's 4 methods with dispersion span 0.42 eV, or 280% of r²SCAN+rVV10's value. RPBE, without dispersion, has the same sign as r²SCAN+rVV10.", "zero_point_term_to_add_eV": {"r²SCAN+rVV10": -0.01}}, {"quantity": "reverse barrier", "definition": "The energy of the saddle less that of the path's end.", "eV": {"r²SCAN+rVV10": 1.86, "CCSD(T) on a cluster": 2.0, "HSE06-D3(BJ)": 1.89, "rev-vdW-DF2": 1.74, "RPBE": 1.77, "ωB97M-V": 1.92}, "agreement": "The slab's 4 methods with dispersion span 0.18 eV, or 10% of r²SCAN+rVV10's value.", "zero_point_term_to_add_eV": {"r²SCAN+rVV10": -0.06}}, {"quantity": "adsorption energy", "definition": "The energy of the adsorbed complex less that of the reactants apart. It's negative where the gas binds, before it reacts. Only places near the reacting sites were searched.", "eV": {"r²SCAN+rVV10": -0.76, "CCSD(T) on a cluster": -0.61, "HSE06-D3(BJ)": -0.96, "rev-vdW-DF2": -0.7, "RPBE": -0.07, "ωB97M-V": -0.65}, "agreement": "The slab's 4 methods with dispersion agree on the sign, and span 0.31 eV, or 41% of r²SCAN+rVV10's value. RPBE, without dispersion, has the same sign as r²SCAN+rVV10.", "zero_point_term_to_add_eV": {"r²SCAN+rVV10": 0.0}}, {"quantity": "reaction energy", "definition": "The energy of the path's end less that of the reactants apart. It's negative where the step releases energy. The product is the minimum in which this path ends, and may not be the lowest.", "eV": {"r²SCAN+rVV10": -1.71, "CCSD(T) on a cluster": -1.61, "HSE06-D3(BJ)": -1.9, "rev-vdW-DF2": -1.43, "RPBE": -0.78, "ωB97M-V": -1.5}, "agreement": "The slab's 4 methods with dispersion agree on the sign, and span 0.47 eV, or 27% of r²SCAN+rVV10's value. RPBE, without dispersion, has the same sign as r²SCAN+rVV10.", "zero_point_term_to_add_eV": {"r²SCAN+rVV10": 0.05}}], "rate_constants": {"about": "log₁₀ of rates in s⁻¹ over one saddle at one site, by harmonic transition-state theory. Each takes its method's energies, and r²SCAN+rVV10's quantum vibrations of the atoms that the zero-point terms cover, with those under 50 cm⁻¹ raised to that. The spread is that of the methods with dispersion. It isn't the whole error, since tunnelling, other paths, anharmonic motion and the other atoms' entropy are left out. None is given where a barrier is too low for the theory, or from a molecule that the method binds by under 3kT. They haven't been checked against measurements, and aren't rates of growth or etching.", "tables": [{"of": "From the gas over the saddle. It's for a free site and an ideal gas at 1 Torr, and holds while adsorbed molecules mostly desorb again. None is given where they would mostly fill the site.", "rates": [{"celsius": 1100, "log10_per_second": {"r²SCAN+rVV10": 0.8, "CCSD(T) on a cluster": -0.1, "HSE06-D3(BJ)": 1.4, "rev-vdW-DF2": 0.3, "RPBE": -2.3, "ωB97M-V": -0.1}, "spread_in_decades": 1.5}, {"celsius": 1350, "log10_per_second": {"r²SCAN+rVV10": 1.1, "CCSD(T) on a cluster": 0.3, "HSE06-D3(BJ)": 1.5, "rev-vdW-DF2": 0.6, "RPBE": -1.6, "ωB97M-V": 0.2}, "spread_in_decades": 1.3}, {"celsius": 1600, "log10_per_second": {"r²SCAN+rVV10": 1.2, "CCSD(T) on a cluster": 0.6, "HSE06-D3(BJ)": 1.7, "rev-vdW-DF2": 0.8, "RPBE": -1.0, "ωB97M-V": 0.5}, "spread_in_decades": 1.2}]}, {"of": "From the adsorbed complex over the saddle. The molecule can desorb instead, so this doesn't rank gases by how readily they react.", "rates": [{"celsius": 1100, "log10_per_second": {"r²SCAN+rVV10": 9.0, "CCSD(T) on a cluster": 8.7, "HSE06-D3(BJ)": 8.9, "rev-vdW-DF2": 8.7, "RPBE": null, "ωB97M-V": 8.5}, "spread_in_decades": 0.5}, {"celsius": 1350, "log10_per_second": {"r²SCAN+rVV10": 9.5, "CCSD(T) on a cluster": 9.3, "HSE06-D3(BJ)": 9.4, "rev-vdW-DF2": 9.3, "RPBE": null, "ωB97M-V": 9.1}, "spread_in_decades": 0.4}, {"celsius": 1600, "log10_per_second": {"r²SCAN+rVV10": 9.9, "CCSD(T) on a cluster": 9.7, "HSE06-D3(BJ)": 9.8, "rev-vdW-DF2": 9.7, "RPBE": null, "ωB97M-V": 9.5}, "spread_in_decades": 0.4}]}, {"of": "Backwards from the path's end over the saddle.", "rates": [{"celsius": 1100, "log10_per_second": {"r²SCAN+rVV10": 6.4, "CCSD(T) on a cluster": 5.9, "HSE06-D3(BJ)": 6.3, "rev-vdW-DF2": 6.9, "RPBE": 6.7, "ωB97M-V": 6.2}, "spread_in_decades": 1.0}, {"celsius": 1350, "log10_per_second": {"r²SCAN+rVV10": 7.5, "CCSD(T) on a cluster": 7.0, "HSE06-D3(BJ)": 7.4, "rev-vdW-DF2": 7.8, "RPBE": 7.7, "ωB97M-V": 7.3}, "spread_in_decades": 0.8}, {"celsius": 1600, "log10_per_second": {"r²SCAN+rVV10": 8.2, "CCSD(T) on a cluster": 7.8, "HSE06-D3(BJ)": 8.1, "rev-vdW-DF2": 8.6, "RPBE": 8.5, "ωB97M-V": 8.1}, "spread_in_decades": 0.8}]}]}, "states": {"about": "All of these are r²SCAN+rVV10's, unless a key names another method. An atom's number is its place in the cell, and a bonded neighbour is any atom within about 1.3 times the sum of the covalent radii, which at a saddle can be a mere contact. Energies count from the surface before the step, with any arriving gas far away. An imaginary wavenumber is from DFT's curvature along a direction that the optimiser's model gave, so its size is a lower limit. Stiff vibrations are the harmonic ones above 1300 cm⁻¹, of the atoms around the reacting bonds alone. A slab's gap and edges are those of the whole thin slab at its k-points, surface states and underside included, so they aren't the material's own. Those points omit Γ, so they can overstate even the slab's gap, and serve only to compare states. Where a molecule has no bound empty level, its LUMO is a state of its box. The dipole is the whole cell's, and is positive where its positive end is on top.", "in_order": [{"state": "the surface before the step", "is": "a minimum", "lengths_Å": {"Si19–H231": 1.5}, "stiff_vibrations_per_cm": [2134, 3007, 3008], "bonded_neighbours_Å": {"Si19": "H231 1.50, C3 1.87, C2 1.87, C47 1.88", "H231": "Si19 1.50"}, "bader_charges_e": {"Si19": 2.88, "H231": -0.71}, "gap_eV": {"r²SCAN+rVV10": 3.29, "HSE06-D3(BJ)": 3.9}, "band_edges_from_the_vacuum_eV": {"r²SCAN+rVV10": {"highest_filled": -4.54, "lowest_empty": -1.25}, "HSE06-D3(BJ)": {"highest_filled": -4.94, "lowest_empty": -1.04}}, "dipole_e_Å": 2.49}, {"state": "the arriving gas", "is": "a molecule of SiCl₂", "bonded_neighbours_Å": {"Si233": "Cl234 2.08, Cl235 2.08"}, "bader_charges_e": {"Si233": 1.51}, "homo_lumo_gap_eV": {"r²SCAN+rVV10": 3.3, "HSE06-D3(BJ)": 4.12}}, {"state": "the adsorbed complex", "is": "a minimum off the path, the lowest that was found with the gas whole, which may lie at another site", "energy_eV": -0.76, "lengths_Å": {"Si233–H231": 1.84, "Si233–Si19": 3.31}, "stiff_vibrations_per_cm": [1664, 3024, 3024], "bonded_neighbours_Å": {"Si19": "H231 1.59, C2 1.85, C3 1.85, C47 1.86", "H231": "Si19 1.59, Si233 1.84", "Si233": "H231 1.84, Cl235 2.13, Cl234 2.13"}, "bader_charges_e": {"Si19": 2.84, "H231": -0.69, "Si233": 1.47, "sum over the atoms from the gas": -0.09}, "gap_eV": {"r²SCAN+rVV10": 2.64, "HSE06-D3(BJ)": 3.3}, "dipole_e_Å": 1.99}, {"state": "the path's start", "is": "a minimum", "energy_eV": -0.68, "lengths_Å": {"Si233–Si19": 3.22, "Si233–H231": 1.91, "Si19–H231": 1.58}}, {"state": "the saddle", "is": "a saddle", "energy_eV": 0.15, "lengths_Å": {"Si233–Si19": 2.47, "Si233–H231": 1.6, "Si19–H231": 1.98}, "angles_deg": {"H231–Si19–Si233": 40, "Si19–H231–Si233": 87}, "imaginary_wavenumber_per_cm": 369, "stiff_vibrations_per_cm": [1743, 3030, 3035], "bonded_neighbours_Å": {"Si19": "C3 1.85, C2 1.85, C47 1.89, Si233 2.47", "H231": "Si233 1.60", "Si233": "H231 1.60, Cl234 2.10, Cl235 2.11, Si19 2.47"}, "bader_charges_e": {"Si19": 2.67, "H231": -0.69, "Si233": 1.57, "sum over the atoms from the gas": 0.02}, "gap_eV": {"r²SCAN+rVV10": 2.57, "HSE06-D3(BJ)": 3.22}, "dipole_e_Å": 2.01}, {"state": "the path's end", "is": "a minimum", "energy_eV": -1.71, "lengths_Å": {"Si233–Si19": 2.41, "Si233–H231": 1.48, "Si19–H231": 3.36}, "stiff_vibrations_per_cm": [2220, 3019, 3021], "bonded_neighbours_Å": {"Si19": "C2 1.86, C3 1.87, C47 1.89, Si233 2.41", "H231": "Si233 1.48", "Si233": "H231 1.48, Cl235 2.08, Cl234 2.08, Si19 2.41"}, "bader_charges_e": {"Si19": 2.5, "H231": -0.68, "Si233": 1.81, "sum over the atoms from the gas": 0.25}, "gap_eV": {"r²SCAN+rVV10": 3.27, "HSE06-D3(BJ)": 3.88}, "dipole_e_Å": 2.11}]}, "structures": {"about": "Positions in Å of the reacting groups and the atoms that hold them, with the vacuum along +z. The slab is periodic in its plane, so two bonded atoms may be printed a cell apart. The minima and saddles are r²SCAN+rVV10's.", "the path's start": "C2 4.61 9.74 13.12; C3 7.69 9.72 13.13; Si19 6.15 8.93 12.49; C47 6.15 8.87 10.63; H231 6.10 7.48 13.10; Si233 5.68 6.77 14.83; Cl234 7.72 6.38 15.25; Cl235 5.11 4.90 14.00", "the saddle": "C2 4.58 9.78 13.11; C3 7.70 9.74 13.15; Si19 6.14 8.94 12.58; C47 6.15 8.86 10.69; H231 6.92 7.14 12.80; Si233 6.15 7.08 14.20; Cl234 7.87 6.90 15.39; Cl235 5.49 5.09 13.97", "the path's end": "C2 4.60 9.74 13.13; C3 7.70 9.74 13.13; Si19 6.14 8.87 12.54; C47 6.15 8.86 10.65; H231 7.59 6.20 13.97; Si233 6.30 6.92 13.95; Cl234 6.19 7.83 15.83; Cl235 4.91 5.38 14.03"}, "run_times": ["relaxations with the learned potential PET-MAD and D3(BJ) (232 atoms): 38 s on 8 vCPUs (Intel Xeon).", "search for the step's paths with the learned potential PET-MAD and D3(BJ) (235 atoms): 1,397 s on 16 vCPUs (AMD EPYC).", "r²SCAN+rVV10 relaxation in our DFT code, with the learned potential PET-MAD choosing the steps, 4 runs (232 to 235 atoms): 75 to 332 s each on 16 vCPUs (AMD EPYC, Intel Xeon).", "r²SCAN+rVV10 single point in our DFT code, with a search for lower electronic states, 7 runs (232 to 235 atoms): 144 to 307 s each on 16 vCPUs (AMD EPYC).", "r²SCAN+rVV10 relaxation of a molecule in our DFT code, with the learned potential PET-MAD choosing the steps (3 atoms): 15 s on 8 vCPUs (AMD EPYC).", "r²SCAN+rVV10 single point of a molecule in our DFT code, with a search for lower electronic states (3 atoms): 24 s on 8 vCPUs (AMD EPYC).", "r²SCAN+rVV10 search for saddles and their ends in our DFT code, with the learned potential PET-MAD choosing the steps (235 atoms): 594 s on 16 vCPUs (AMD EPYC).", "rev-vdW-DF2 single point of a molecule in our DFT code, with a search for lower electronic states (3 atoms): 11 s on 8 vCPUs (AMD EPYC).", "RPBE single point of a molecule in our DFT code, with a search for lower electronic states (3 atoms): 6 s on 8 vCPUs (AMD EPYC).", "HSE06-D3(BJ) single point of a molecule in our DFT code, with a search for lower electronic states (3 atoms): 16 s on 8 vCPUs (AMD EPYC).", "ωB97M-V single point of a molecule in our DFT code, with a search for lower electronic states (3 atoms): 31 s on 8 vCPUs (AMD EPYC).", "rev-vdW-DF2 single point in our DFT code, with a search for lower electronic states (232 atoms): 79 s on 16 vCPUs (AMD EPYC).", "RPBE single point in our DFT code, with a search for lower electronic states (232 atoms): 70 s on 16 vCPUs (AMD EPYC).", "HSE06-D3(BJ) single point in our DFT code, with a search for lower electronic states (232 atoms): 25 s on one H200.", "ωB97M-V single point in our DFT code, with a search for lower electronic states (232 atoms): 76 s on one H200.", "rev-vdW-DF2 single points on 3 structures in our DFT code, with a search for lower electronic states (235 atoms): 437 s on 16 vCPUs (AMD EPYC).", "RPBE single points on 3 structures in our DFT code, with a search for lower electronic states (235 atoms): 361 s on 16 vCPUs (AMD EPYC).", "HSE06-D3(BJ) single points on 3 structures in our DFT code, with a search for lower electronic states (235 atoms): 87 s on one H200.", "ωB97M-V single points on 3 structures in our DFT code, with a search for lower electronic states (235 atoms): 253 s on one H200.", "r²SCAN+rVV10 force constants by finite differences in our DFT code, 4 runs (232 to 235 atoms): 612 to 1,195 s each on 16 vCPUs (AMD EPYC).", "r²SCAN+rVV10 force constants by finite differences in our DFT code (3 atoms): 42 s on 8 vCPUs (AMD EPYC).", "single points of a molecule or a capped cluster in HSE06-D3(BJ), ωB97M-V, r²SCAN+rVV10, in a triple-zeta basis, in our DFT code, 5 runs (3 to 17 atoms): 5 to 15 s each on 8 vCPUs (AMD EPYC).", "CCSD(T) of a molecule or a capped cluster in a triple-zeta basis, with MP2 in a quadruple-zeta one, in our DFT code, 2 runs (3 to 14 atoms): 19 to 29 s each on 8 vCPUs (AMD EPYC, Intel Xeon).", "CCSD(T) of a molecule or a capped cluster in a triple-zeta basis, with MP2 in a quadruple-zeta one, in our DFT code, 3 runs (17 atoms): 55 to 66 s each on 16 vCPUs (AMD EPYC, Intel Xeon)."]}